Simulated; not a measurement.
{"formula": "Pd6Sb2Se", "space_group": "P-62m", "property": "Mössbauer parameters", "of": {"nucleus": "121Sb"}, "method": {"name": "r²SCAN", "program": "dft", "known_error": "In our tests its isomer shifts missed 16 measured ones by 0.5 mm/s on average, and its quadrupole couplings missed 83 measured ones of various elements, three of them Sb's, by 10% in the median."}, "notes": ["The parameters are for atoms at rest. Velocities are for the γ ray of 37.13 keV. The coupling is eQVzz, for the ground level's tabulated quadrupole moment Q of −543 mb (Stone, IAEA, INDC(NDS)-0833, 2021).", "The isomer shift is against InSb, from the density at the nucleus by a straight line that is fitted to the measured shifts of 16 sites. In our tests that line put InSb itself at +0.47 mm/s, and not at zero. How well it ranks similar crystals hasn't been tested.", "Spin–orbit coupling is left out, which can move the gradients at and beside Sb. In our tests it moved some heavy elements' by next to nothing, and Bi's in Bi₂Se₃ by over half."], "values": {"sites": {"Sb": {"isomer_shift_mm_per_s": 0.73, "quadrupole_coupling_mm_per_s": -7.07, "Vzz_1e21_V_per_m2": 16.1, "asymmetry": 0, "Vzz_axis": "along c"}}}, "structure": {"cell": {"a": 7.348, "c": 3.272}, "sites": [["Pd", "3f", 0.2856, 0, 0], ["Pd", "3g", 0.6201, 0, 0.5], ["Sb", "2c", "1/3", "2/3", 0], ["Se", "1b", 0, 0, 0.5]], "relaxed_in": "r²SCAN", "starting_structure": "a calculated one from the Alexandria database"}, "ground_state": {"method": "r²SCAN", "program": "dft", "energy_above_hull_meV_per_atom": 116, "magnetic_order": "none"}, "notes_on_the_results": {"notes": ["By Löwdin's projections, Sb's valence shell holds 1.59 s and 3.30 p electrons, of which the p orbital along the axis of Vzz holds 1.00 electrons, and the two across it 1.15 each on average. These counts move charge from anions to cations, so they compare only between sites with like neighbours, and to about 0.03 electron. In our tests an imbalance of under 0.2 electron followed the gradient poorly. In a few test crystals an s electron was worth about −19 mm/s of shift, and a p electron +1."]}, "run_times": {"this_property": ["r²SCAN single point with electric field gradients (9 atoms, 3,025 k-points): 14 s on 16 vCPUs (AMD EPYC).", "r²SCAN single point with electric field gradients (9 atoms, 1,539 k-points): 67 s on 4 vCPUs (Intel Xeon).", "r²SCAN single point (9 atoms, 735 k-points): 76 s on 4 vCPUs (Intel Xeon).", "Together these used 13 vCPU-minutes."]}}